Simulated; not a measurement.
{"formula": "NiPdGa", "space_group": "P4/nmm", "property": "plasma frequency and Fermi velocity", "method": {"name": "r²SCAN", "program": "The DFT code and BoltzTraP2 26.3.1", "known_error": "In our tests on 28 metals, its plasma frequencies missed the measured ones by 13% in the median and were mostly too high, most of all in the magnets Fe and FeSn, at 1.7 and 2.6 times the measured."}, "notes": ["BoltzTraP2 interpolated the bands from 224 irreducible k-points. The sums over the Fermi surface are at 300 K, without spin–orbit coupling. The plasma frequency is Drude's, unscreened. All electrons are taken to have one mean free path λ, which isn't calculated. Correlations that make electrons heavier are left out."], "values": {"plasma_frequency_eV": 5.22, "rms_fermi_velocity_1e5_m_per_s": 5.28, "resistivity_times_mean_free_path_1e-16_ohm_m2": 10.0, "lowest_plasma_frequency_eV": 4.97, "highest_plasma_frequency_eV": 5.35, "resistivity_times_mean_free_path_along_best_axis_1e-16_ohm_m2": 9.69, "resistivity_times_mean_free_path_along_worst_axis_1e-16_ohm_m2": 10.7}, "structure": {"origin_choice": 2, "cell": {"a": 3.537, "c": 6.408}, "sites": [["Ni", "2a", 0.75, 0.25, 0], ["Pd", "2c", 0.25, 0.25, 0.3556], ["Ga", "2c", 0.25, 0.25, 0.7471]], "relaxed_in": "r²SCAN", "starting_structure": "a calculated one from the Alexandria database"}, "ground_state": {"method": "r²SCAN", "program": "dft", "energy_above_hull_meV_per_atom": 44, "magnetic_order": "none"}, "notes_on_the_results": {"notes": ["The plasma frequency is 5.35 eV in the ab plane and 4.97 along c, with a root mean square of 5.22. On their own k-mesh, these sums have 0.50 states per eV and atom at the Fermi level.", "The resistivity times λ is 9.69 × 10⁻¹⁶ Ω m² in the ab plane and 10.7 along c, with a harmonic mean of 10.0."]}, "run_times": {"this_property": ["r²SCAN single point with band energies, 3 runs (6 atoms, 512 k-points): from 11 s (bands at 90 k-points) to 16 s (bands at 224 k-points) on 4 vCPUs (AMD EPYC), summing to 41 s.", "BoltzTraP2, band interpolation and Boltzmann transport, 2 runs (6 atoms, 4 bands): 6 s (224 irreducible k-points) and 7 s (90 irreducible k-points) on 4 vCPUs (AMD EPYC).", "Together these used 3.6 vCPU-minutes."]}}